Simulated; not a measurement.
{"formula": "NaTlCa2Br6", "space_group": "R3", "property": "relaxed structure and formation energy", "method": {"name": "r²SCAN+rVV10", "program": "our DFT code"}, "notes": ["A learned potential took the relaxation's first steps, and DFT finished it. No distortion of lower symmetry was looked for, except any that an order of spins or orbitals brings, so the crystal may be unstable against one.", "The values with spin–orbit coupling rest on a further run, with no atom moved. All the others leave it out. In our tests on six compounds, our DFT code and VASP differed by 0.01 eV per atom on average in the coupling's effect on the formation energy.", "The hull is built from a list of measured and predicted phases of these elements, in the same method. Most of those were relaxed by a learned potential and then loosely by DFT, which in a few left the potential's cell as it was.", "Without spin–orbit coupling, which lowers free atoms of Tl, Pb, Bi and Po, the cohesive energy is too high.", "A label such as Ca1 counts that element's sites, in the structure's order.", "The formation energy is relative to bcc Na, hcp Tl, fcc Ca and solid Br₂.", "Our list of phases has no other structure of this formula, so none was compared.", "Without spin–orbit coupling, the gap in r²SCAN+rVV10 of a halide of Tl or Pb is typically about 10% too narrow.", "With spin–orbit coupling a gap in r²SCAN+rVV10 is usually too narrow, so it needn't be nearer the real one than the gap without."], "structure": {"cell": {"a": 7.589, "c": 19.61}, "sites": [["Na", "3a", 0, 0, 0], ["Tl", "3a", 0, 0, 0.4806], ["Ca", "3a", 0, 0, 0.2016], ["Ca", "3a", 0, 0, 0.6936], ["Br", "9b", 0.0344, 0.3438, 0.2745], ["Br", "9b", 0.082, 0.735, 0.7731]], "relaxed_in": "r²SCAN+rVV10", "before_relaxation": {"source": "a calculated one from the Alexandria database", "space_group": "R3", "cell": {"a": 7.701, "c": 20.104}, "sites": [["Na", "3a", 0, 0, 0], ["Tl", "3a", 0, 0, 0.4847], ["Ca", "3a", 0, 0, 0.2009], ["Ca", "3a", 0, 0, 0.6943], ["Br", "9b", 0.0381, 0.3423, 0.2752], ["Br", "9b", 0.0816, 0.7335, 0.7726]]}}, "values": {"formation_energy_eV_per_atom": -1.906, "energy_above_hull_meV_per_atom": 36, "cohesive_energy_eV_per_atom": 3.59, "band_gap_eV": 4.24, "gap_is_direct": true, "least_direct_gap_eV": 4.24, "density_g_per_cm3": 4.01, "volume_Å3_per_atom": 32.6, "magnetic_order": "none", "formation_energy_with_spin_orbit_eV_per_atom": -1.886, "band_gap_with_spin_orbit_eV": 3.99, "least_direct_gap_with_spin_orbit_eV": 3.99, "dimensions_of_bonding": 3, "is_polar": true, "nearest_neighbours_Å": {"Ca–Br": 2.85, "Na–Br": 2.98, "Tl–Br": 3.2}, "neighbours": {"Na": "6 Br (3 at 2.98 and 3 at 3.04 Å) [NaBr₆ octahedron, angles 78 to 106°]", "Tl": "6 Br (3 at 3.20 and 3 at 3.44 Å) [TlBr₆ octahedron, angles 73 to 114°]", "Ca1": "6 Br (3 at 2.87 and 3 at 2.89 Å) [CaBr₆ octahedron, angles 83 to 97°]", "Ca2": "6 Br (3 at 2.85 and 3 at 2.90 Å) [CaBr₆ octahedron, angles 83 to 94°]", "Br1": "2 Ca at 2.87 and 2.90 Å, 1 Na at 2.98 Å and 1 Tl at 3.44 Å", "Br2": "2 Ca at 2.85 and 2.89 Å, 1 Na at 3.04 Å and 1 Tl at 3.20 Å"}, "shortest_distances_of_other_pairs_Å": {"Na–Ca": 3.95}, "lowest_mixture_of_other_formulas": [{"formula": "TlCaBr3", "space_group": "Cmcm", "share_of_atoms": 0.5, "formation_energy_eV_per_atom": -1.785, "structure_is_from": "the Materials Project"}, {"formula": "CaBr2", "space_group": "R-3m", "share_of_atoms": 0.3, "formation_energy_eV_per_atom": -2.298, "structure_is_from": "Alexandria"}, {"formula": "NaBr", "space_group": "Fm-3m", "share_of_atoms": 0.2, "formation_energy_eV_per_atom": -1.8, "structure_is_from": "the Materials Project"}], "energy_above_that_mixture_meV_per_atom": 36}, "notes_on_the_results": {"notes": ["Through its 6 Br, Na shares a face with 1 Ca, edges with 3 Ca, and corners with 6 Tl and 3 Ca. Through its 6 Br, Tl shares a face with 1 Ca, edges with 3 Ca, and corners with 6 Na and 3 Ca. Through its 6 Br, Ca1 shares a face with 1 Na, edges with 3 Tl, and corners with 3 Na and 6 Ca (Ca–Br–Ca 137 to 151°). Through its 6 Br, Ca2 shares a face with 1 Tl, edges with 3 Na, and corners with 3 Tl and 6 Ca (Ca–Br–Ca 137 to 151°).", "The CaBr₂ in the mixture lies 7 meV per atom below a measured form, which is in space group Pnnm (COD 4031227).", "No moments survive from a start with parallel spins.", "The band gap is direct, at the zone-boundary point k = (0, 0, 1.5). Here k is in the reciprocal axes of the conventional cell."], "on_the_method": {"known_error": "On compounds with a large volume per atom in our tests, it missed measured formation enthalpies by 0.06 eV per atom and volumes by 1.7% on average. Its competing phases and elements may have used any of our builds. Put on one zero, their energies agreed within 0.13 meV per atom in nine of ten, but about one magnetic run in fifty ended in another state."}}, "run_times": {"relaxation_and_ground_state": ["The learned potential PET-MAD, first guess at the structure, which DFT may not use (10 atoms): 21 s on 4 vCPUs (Intel Xeon).", "Our DFT code, r²SCAN+rVV10 single point, 2 runs (10 atoms): 7 s (25 k-points) and 11 s (3×3×3 k-mesh, spin-polarised) on 4 vCPUs.", "Our DFT code, r²SCAN+rVV10 relaxation (10 atoms, 3×3×3 k-mesh, 5 steps): 10 s on 4 vCPUs (AMD EPYC).", "Our DFT code, r²SCAN+rVV10 relaxation (10 atoms, 5×5×5 k-mesh, 2 steps): 10 s on 16 vCPUs (AMD EPYC).", "Our DFT code, r²SCAN+rVV10 single point with band energies (10 atoms, 3×3×3 k-mesh, bands at 51 k-points): 9 s on 16 vCPUs (Intel Xeon).", "Our DFT code, r²SCAN+rVV10 single point with band energies (10 atoms, 3×3×3 k-mesh, bands at 4 k-points): 8 s on 4 vCPUs (AMD EPYC).", "Our DFT code, r²SCAN+rVV10+SOC single point with band energies, 2 runs (10 atoms, 25 k-points): 6 s (with a search for the band edges over many further k-points) and 7 s (bands at 10 k-points) on 16 vCPUs.", "Together these used 12 vCPU-minutes."]}}